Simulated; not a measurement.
{"formula": "Ce3Nd5N8", "space_group": "R-3m", "property": "Bader charges", "method": {"name": "r²SCAN, with Bader's analysis of the density", "program": "our DFT code", "known_error": "In our tests on ten compounds of lanthanides with 4f in the core, our DFT code's charge on the lanthanide was 0.03 to 0.08 e higher than VASP's, and no other element's differed by more."}, "notes": ["A Bader charge is not an oxidation state: in a salt it's usually smaller, and in an alloy it also counts how the atoms share the space.", "Our own script averages the atoms' charges, and gives any maximum of the density on a bond between two like atoms of a non-metal or metalloid to those atoms.", "Electrons between the atoms, as in an electride, count as an atom's unless the density has a maximum there.", "The remaining notes are on the crystal's structure and ground state.", "Nd is calculated as trivalent, with its 4f electrons held in the core, so their moment and levels are left out. Its PAW file is pslibrary's, regenerated with an added f projector that was set by agreement with VASP.", "r²SCAN leaves the 4f electron of trivalent Ce at the Fermi level, which can make an insulator a metal. A partly filled 4f shell has several states in r²SCAN, and a calculation can end in one that is up to 0.1 eV per atom above the lowest.", "r²SCAN can give a metal moments that are too large, or that the real one lacks, and can choose the wrong order."], "caution": "The crystal's structure or ground state is in some doubt; see the notes after the results.", "structure": {"cell": {"a": 7.237, "c": 17.736}, "sites": [["Ce", "9d", 0.5, 0, 0.5], ["Nd", "3a", 0, 0, 0], ["Nd", "3b", 0, 0, 0.5], ["Nd", "9e", 0.5, 0, 0], ["N", "6c", 0, 0, 0.2468], ["N", "18h", 0.1639, 0.8361, 0.086]], "relaxed_in": "r²SCAN", "starting_structure": "a calculated one from the Alexandria database"}, "values": {"mean_charges_e": {"Ce": 1.85, "Nd": 1.78, "N": -1.8}, "mean_basin_volumes_Å3": {"Ce": 17.9, "Nd": 17.8, "N": 15.7}}, "ground_state": {"method": "r²SCAN", "program": "our DFT code", "energy_above_hull_meV_per_atom": 2, "magnetic_order_without_the_4f_moments_of_Nd": "antiferromagnetic", "kind_of_order_is_decided_in_this_method": false}, "notes_on_the_results": {"notes": ["The remaining notes are on the crystal's structure and ground state.", "The magnetic order is undecided, since the lowest states are too close to rank with confidence."]}, "run_times": {"this_property": ["Our DFT code, r²SCAN single point with Bader charges (32 atoms, 200 k-points, spin-polarised): 57 s on 16 vCPUs (AMD EPYC)."]}}